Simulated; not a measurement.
{"formula": "Ba2B2O5", "space_group": "P2_1/c", "property": "large polarons", "method": {"name": "r²SCAN, by Fröhlich's model and Feynman's solution of it, from the band masses, the Born charges and the vibrations at Γ", "program": "dft", "known_error": "In our tests on six simple semiconductors and halides, the electrons' coupling lay within 20% of the value that follows from measurements in five (listed by Devreese, arXiv:cond-mat/0004497) and was half of it in CuCl (whose measured phonon we took from memory), and holes, edges of d or f bands and compounds of Pb, Bi or Po weren't tested."}, "notes": ["Masses are in electron masses, at the polar phonons' energy from each band edge, and α is the Fröhlich coupling. The model leaves out short-range forces, which can trap a carrier whatever its α.", "Here k is in the reciprocal vectors of the cell that is given.", "The remaining notes are on the crystal's structure and ground state.", "The gap in r²SCAN is typically 20 to 30% too narrow, by our tests."], "values": {"electron_frohlich_coupling": 3.08, "electron_polaron_binding_meV": 152, "electron_polaron_mass_m_e": 1.0, "hole_frohlich_coupling": 11.1, "hole_polaron_binding_meV": null, "hole_polaron_mass_m_e": null, "mean_longitudinal_polar_phonon_meV": 47}, "structure": {"cell": {"a": 8.467, "b": 5.517, "c": 12.229, "beta": 92.04}, "sites": [["Ba", "4e", 0.1164, 0.0337, 0.3661], ["Ba", "4e", 0.3793, 0.5761, 0.1531], ["B", "4e", 0.1604, 0.0334, 0.079], ["B", "4e", 0.3354, 0.5598, 0.4048], ["O", "4e", 0.1056, 0.6103, 0.6598], ["O", "4e", 0.1483, 0.2222, 0.5731], ["O", "4e", 0.2433, 0.6033, 0.4982], ["O", "4e", 0.3555, 0.1615, 0.8603], ["O", "4e", 0.3904, 0.7329, 0.8586]], "relaxed_in": "r²SCAN", "starting_structure": "a calculated one from the Materials Project"}, "ground_state": {"method": "r²SCAN", "program": "dft", "energy_above_hull_meV_per_atom": 4, "magnetic_order": "none"}, "notes_on_the_results": {"notes": ["ε∞ is 2.85 and ε₀ is 8.80, and 1/ε∞ − 1/ε₀, as a mean over directions, is 0.237. The longitudinal polar modes that screen most lie between 29 and 171 meV. One mean stands for them only roughly.", "Electrons, at Γ: the conductivity mass is 0.53, and α uses ⟨√m⟩² = 0.52. Summed over the polar modes, α is 3.08, and with a mean phonon of 47 meV the length √(ħ/2mω) is 12.4 Å. The polaron is bound by 152 meV, and its mass is 1.0.", "Holes, at a point near k = (0, 0.24, 0): the conductivity mass is 7.8, and α uses ⟨√m⟩² = 6.7, over 2 bands. Summed over the polar modes, α is 11.11, and with a mean phonon of 47 meV the length √(ħ/2mω) is 3.5 Å. The polaron is bound by 748 meV, and its mass is 2000. With the band's anisotropy, the coupling adds to the polaron's mass, to first order, as α = 13.44 would in a round band. The bands' mixing, which is left out, would make the polaron heavier. By direction and band, the masses run from about 3.2 to 26 or more, so one mass stands for them only roughly. The polaron's binding and mass count as no value, since so strongly coupled a carrier may well trap itself and hop, which a large polaron's model doesn't describe. Many carriers would lie further from the edge than the band was followed, so the conductivity mass and the polaron's mass are rough. At Γ the valence bands are within 0.05 eV of this edge, so these carriers' values are rough.", "Each band within 0.12 eV of an edge is calculated out to 0.4 Å⁻¹ from it, and interpolated smoothly between the calculated directions. The conductivity mass is from the carriers' mean squared speed in those bands, by Boltzmann's weights. Their kT is set to two fifths of the phonons' energy, so that a parabolic band's current would be carried at that energy.", "For the coupling and the range of masses, a band is taken as a parabola in each direction, which understates α and the polaron's mass where it flattens further out. Where it doesn't reach the phonons' energy, the parabola is fitted where it comes nearest to that, and is rough. In the coupling, a split-off band counts by its Boltzmann factor at 300 K, or is left out if it's over 0.04 eV away and flat in some direction. A polaron's mass is the conductivity mass times the factor that Feynman's whole solution gives for the ellipsoid that best fits its band."]}, "run_times": {"this_property": ["r²SCAN DFPT Γ-point phonons, permittivity and Born charges with their ground state (36 atoms, 18 k-points, further k-points of its own for the field's response): 6 s on one H100 GPU.", "r²SCAN single point with band energies, 4 runs (36 atoms, 18 k-points): from 9 s (bands at 8 k-points) to 70 s (bands at 196 k-points) on 16 vCPUs (Intel Xeon), summing to 2.2 min.", "Together these used 36 vCPU-minutes and 6 s of an H100."]}}